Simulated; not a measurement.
{"formula": "K2Tl3GaBr6", "space_group": "C2/m", "property": "spin–orbit splittings at the band edges", "method": {"name": "r²SCAN with spin–orbit coupling", "program": "dft", "known_error": "In our tests on 11 semiconductors with no atom heavier than tellurium, r²SCAN's split-off energies were typically 5% under the measured ones (in Carrier and Wei, arXiv:cond-mat/0403409), while its gaps are usually too narrow, and its spin splittings have had only one test against measurement (Sakano et al., arXiv:1205.3005)."}, "notes": ["The bands, and so the gap, were made self-consistent with spin–orbit coupling, with no atom moved.", "The crystal has an inversion, which with time reversal keeps every level twofold, so no band's spins are split.", "Coordinates of k are in the reciprocal axes of the conventional cell.", "The remaining notes are on the crystal's structure and ground state.", "Without spin–orbit coupling, the gap in r²SCAN+rVV10 of a halide of Tl or Pb is typically about 10% too narrow.", "With spin–orbit coupling a gap in r²SCAN+rVV10 is usually too narrow, so it needn't be nearer the real one than the gap without."], "structure": {"cell": {"a": 20.15, "b": 4.589, "c": 9.261, "beta": 104.12}, "sites": [["K", "4i", 0.3352, 0, 0.1676], ["Tl", "2a", 0, 0, 0], ["Tl", "4i", 0.3318, 0, 0.663], ["Ga", "2c", 0, 0, 0.5], ["Br", "4i", 0.16, 0, 0.5861], ["Br", "4i", 0.1686, 0, 0.0808], ["Br", "4i", 0.4996, 0, 0.7377]], "relaxed_in": "r²SCAN+rVV10", "starting_structure": "a calculated one from the Alexandria database"}, "values": {"r²SCAN_gap_without_the_coupling_eV": 2.69, "r²SCAN_gap_with_the_coupling_eV": 2.56, "valence_top_at": "near k = (0.12, 0.5, 0)", "conduction_bottom_at": "zone-boundary point k = (0.5, 0.5, 0)", "valence_spin_splitting_meV": 0, "valence_spin_splitting_coefficient_α_eV_Å": 0, "conduction_spin_splitting_meV": 0, "conduction_spin_splitting_coefficient_α_eV_Å": 0}, "ground_state": {"method": "r²SCAN+rVV10", "program": "dft", "energy_above_hull_meV_per_atom": 63, "magnetic_order": "none"}, "notes_on_the_results": {"notes": ["Without the coupling, neither edge is a threefold level that lies clear of the other bands, so no split-off energy is given."]}, "run_times": {"this_property": ["r²SCAN single point, 2 runs (12 atoms): 7 s (24 k-points) and 25 s (96 k-points) on 4 vCPUs.", "r²SCAN single point with band energies, 2 runs (12 atoms, 24 k-points): 8 s (bands at 53 k-points) and 13 s (bands at 75 k-points) on 16 vCPUs (Intel Xeon).", "r²SCAN+SOC single point with band energies (12 atoms, 24 k-points, with a search for the band edges over many further k-points): 17 s on 16 vCPUs (Intel Xeon).", "Together these used 12 vCPU-minutes."]}}